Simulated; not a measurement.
{"formula": "Fr2NpI6", "space_group": "Fm-3m", "property": "effective masses", "method": {"name": "r²SCAN+rVV10 without spin–orbit coupling or phonons, as the bare bands' conductivity masses, averaged over each edge's carriers at 300 K", "program": "The DFT code and BoltzTraP2 26.3.1"}, "notes": ["The distance to the next band is the least at one k-point, among the states within 0.1 eV of the edge.", "The masses are averaged over magnetic domains.", "The moments are held in their order, which a real crystal may have lost at 300 K. Another order, even of nearly the same energy, can halve or double a heavy mass.", "In reality an actinide's 5f bands are much changed by spin–orbit coupling and by correlation, which are left out, so the figures for any edge that is made of them are only a rough guide.", "The remaining notes are on the crystal's structure and ground state.", "Nearly all the compounds of Fr from which the hull is built are copies of like elements' compounds, so a missing competing phase is likelier than usual.", "A partly filled 5f shell has several states in r²SCAN, and a calculation can end in one that is up to 0.1 eV per atom above the lowest, with another gap and another ranking of the magnetic orders.", "The ground state's moments on neptunium are the spins alone, without the orbital moments that spin–orbit coupling brings. The real moments on neptunium, and their order, may be quite different, or they may vanish.", "r²SCAN puts the filled 5f levels of neptunium too high and the empty ones too low, so the real gap may be much wider than r²SCAN's, as it was by 1.5 to 2 eV in our tests of three dioxides.", "With spin–orbit coupling a gap in r²SCAN+rVV10 is usually too narrow, so it needn't be nearer the real one than the gap without.", "r²SCAN+rVV10 can choose the wrong magnetic order, or give one to a crystal that really has none."], "caution": "Some of these results are doubtful; see the notes after them.", "structure": {"cell": {"a": 11.856}, "sites": [["Fr", "8c", 0.25, 0.25, 0.25], ["Np", "4a", 0, 0, 0], ["I", "24e", 0.252, 0, 0]], "relaxed_in": "r²SCAN+rVV10", "starting_structure": "a guess, made by putting other elements into another crystal's structure, with its cell estimated from like compounds, by learned potentials and a fit to DFT's volumes"}, "values": {"electron_mass_mₑ": 5.7, "electron_density_of_states_mass_mₑ": 8.5, "effective_density_of_conduction_states_at_300_K_per_cm3": 6.2e+20, "distance_to_the_next_conduction_band_of_its_spin_eV": 0.0, "hole_mass_mₑ": 4.2, "hole_density_of_states_mass_mₑ": 7.5, "effective_density_of_valence_states_at_300_K_per_cm3": 5.2e+20, "distance_to_the_next_valence_band_of_its_spin_eV": 0.0}, "ground_state": {"method": "r²SCAN+rVV10", "program": "dft", "energy_above_hull_meV_per_atom": 0, "magnetic_order": "antiferromagnetic"}, "notes_on_the_results": {"notes": ["The magnetic cell is twice as large as the crystal's primitive cell. That folds the bands, so the next band can be the same one, brought from another wavevector.", "The remaining notes are on the crystal's structure and ground state.", "The ground state's band edges weren't searched for again with spin–orbit coupling, so its gap with that may be too wide."], "on_the_method": {"known_error": "We have no test on magnets or on bands as narrow as its electrons' and holes', whose masses depend strongly on the functional, and whose real carriers often hop as small polarons."}}, "run_times": {"this_property": ["r²SCAN+rVV10 single point with band energies, 6 runs (18 atoms, 64 k-points, spin-polarised): from 84 s (bands at 1 k-point) to 6.3 min (bands at 240 k-points) on 16 vCPUs, summing to 21 min.", "BoltzTraP2, band interpolation and Boltzmann transport (18 atoms, 28 bands, 305 irreducible k-points): 4 s on 4 vCPUs (AMD EPYC).", "Together these used 5.6 vCPU-hours."]}}